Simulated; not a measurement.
{"formula": "Sr2La3Si7", "space_group": "P-62m", "property": "electric field gradients and quadrupole couplings", "method": {"name": "r²SCAN", "program": "dft", "known_error": "In our tests on 74 crystals, 83 quadrupole couplings of various elements lay typically 10% from the measured ones, and within 25% four times in five, though small ones can be far off."}, "notes": ["The gradients are for atoms at rest. Vzz is the tensor's principal value of largest size. A coupling is the size of eQVzz/h, for the isotope's tabulated quadrupole moment Q (Stone, IAEA, INDC(NDS)-0833, 2021). A site's number counts its element's sites in the structure's order."], "caution": "Some of these results are doubtful; see the notes after them.", "values": {"sites": {"Sr": {"Vzz_1e21_V_per_m2": -0.62, "asymmetry": 0.0, "isotope": "87Sr", "quadrupole_coupling_size_MHz": 4.58, "highest_NQR_line_MHz": 0.763}, "La": {"Vzz_1e21_V_per_m2": 2.88, "asymmetry": 0.08, "Vzz_axis": "at right angles to c (towards a neighbouring Si)", "isotope": "139La", "quadrupole_coupling_size_MHz": 14.4, "highest_NQR_line_MHz": 3.07}, "Si1": {"Vzz_1e21_V_per_m2": -4.64, "asymmetry": 0.0}, "Si2": {"Vzz_1e21_V_per_m2": -3.77, "asymmetry": 0.46}, "Si3": {"Vzz_1e21_V_per_m2": 3.51, "asymmetry": 0.47}}}, "structure": {"cell": {"a": 9.163, "c": 4.119}, "sites": [["Sr", "2c", "1/3", "2/3", 0], ["La", "3g", 0.2547, 0, 0.5], ["Si", "1a", 0, 0, 0], ["Si", "3f", 0.7334, 0, 0], ["Si", "3g", 0.5909, 0, 0.5]], "relaxed_in": "r²SCAN", "starting_structure": "a calculated one, made by putting other elements into a structure from the Materials Project or the Crystallography Open Database and relaxing it with the learned potential PET-OMat"}, "ground_state": {"method": "r²SCAN", "program": "dft", "energy_above_hull_meV_per_atom": 28, "magnetic_order": "none"}, "notes_on_the_results": {"notes": ["Among the atoms of La, Vzz lies along 3 different directions.", "At Sr, Si1, Si2 and Si3, a coarser mesh of k-points may change the gradient by up to a quarter, or by 0.04 × 10²¹ V/m² where it is small."]}, "run_times": {"this_property": ["r²SCAN single point with electric field gradients (12 atoms, 784 k-points): 14 s on 16 vCPUs (AMD EPYC).", "r²SCAN single point with electric field gradients (12 atoms, 432 k-points): 27 s on 4 vCPUs (AMD EPYC).", "Together these used 5.5 vCPU-minutes."]}}